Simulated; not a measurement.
{"formula": "Be", "space_group": "P6_3/mmc", "property": "a first look at the phonon spectrum and its stability", "method": {"name": "harmonic phonons in a learned potential, starting from the crystal as relaxed in r²SCAN", "program": "the learned potential PET-OMAD", "settings": {"potential": "PET-OMAD"}, "run_in": "PET-OMAD", "by_quantity": ["standard entropy: PET-OMAD, harmonic, on a structure that the potential relaxed and DFT didn't, at 298 K", "heat capacity: PET-OMAD, harmonic, at constant volume, on a structure that the potential relaxed and DFT didn't, at 298 K", "highest phonon at Γ without LO–TO splitting: PET-OMAD, harmonic, on a structure that the potential relaxed and DFT didn't"], "in_general": "The potential, and not DFT, relaxes the crystal. Force constants come from moving each atom in a supercell. A potential has no electric fields or spins, so the LO–TO splitting is missing. In PET-MAD, 14 of 217 non-magnetic crystals known at room temperature have imaginary modes, and nine in ten of the stable ones' entropies lie within 8% of measured ones (CRC Handbook; Robie and Hemingway, 1995). The potential gives the forces, and no DFT is run. Our own scripts relax the crystal, and find the force constants and frequencies at the calculated wavevectors. phonopy interpolates, and the scripts sum over its modes."}, "notes": ["Dispersion: every mode's frequency in cm⁻¹ along three lines from Γ, in the reciprocal axes of the conventional cell, up to the wave that doubles the primitive cell. A point with * is interpolated. On a superlattice under 10 Å across, a low mode with * can be off by half or more, as one was in HfVGe."], "values": {"has_no_imaginary_phonon_by_a_learned_potential": true, "lowest_optical_phonon_at_Γ_(negative_if_imaginary)_by_a_learned_potential_in_cm⁻¹": 466, "highest_phonon_at_Γ_without_the_LO_shift_by_a_learned_potential_in_cm⁻¹": 701, "lowest_phonon_among_the_waves_that_double_the_cell_(negative_if_imaginary)_by_a_learned_potential_in_cm⁻¹": 349, "most_imaginary_phonon_(negative_or_0_if_there_is_none)_by_a_learned_potential_in_cm⁻¹": 0, "top_of_the_phonon_spectrum_by_a_learned_potential_in_cm⁻¹": 701, "mean_phonon_frequency_by_a_learned_potential_in_cm⁻¹": 502, "ratio_of_the_lowest_phonon_gap's_upper_edge_to_its_lower_(1_if_there_is_no_gap)_by_a_learned_potential": 1, "zero-point_energy_by_a_learned_potential_in_meV_per_atom": 93.4, "vibrational_entropy_at_298_K_by_a_learned_potential_in_J/(K·mol_of_atoms)": 9.1, "harmonic_heat_capacity_at_298_K_by_a_learned_potential_in_J/(K·mol_of_atoms)": 15.6}, "structure": {"cell": {"a": 2.261, "c": 3.571}, "sites": [["Be", "2c", "1/3", "2/3", 0.25]], "relaxed_in": "r²SCAN", "starting_structure": "a measured one from the Crystallography Open Database"}, "notes_on_the_results": {"notes": ["Harmonic phonons in the learned potential PET-OMAD, which learned PBEsol, from moving each atom in a supercell at least 9 Å across. The potential itself relaxed the crystal, to 7.82 Å³ per atom, and every value here is for that structure, which DFT didn't relax.", "Stability: no mode is imaginary at the wavevectors that were calculated, and the interpolation finds none between them, though it can miss a weak instability to a uniform strain.", "At Γ the optical modes are at 466 (×2) and 701 cm⁻¹. No mode elsewhere is higher.", "On the zone's boundary, where a wave doubles the cell, the lowest mode at each point is 349 cm⁻¹ at A, 416 cm⁻¹ at M and 498 cm⁻¹ at L. The softest moves the atoms mostly perpendicular to c.", "The spectrum has no gap wider than 6 cm⁻¹.", "The mean frequency is 502 cm⁻¹. At 298 K the root-mean-square displacement along one axis, averaged over all directions, is 0.075 Å. On a superlattice under 10 Å across they may be off by 5% or more, since it has few of the long waves on which they rest.", "The zero-point energy is 93.4 meV per atom, and the vibrational free energy, with it, is 84 meV per atom at 298 K, 33 at 600 K and −87 at 1000 K. At 298 K the entropy is 9.1 and the heat capacity at constant volume 15.6 J/(K·mol of atoms), which is 63% of 3R. These leave out anharmonicity, thermal expansion and any part of the electrons or spins.", "Along (ζ, 0, 0), ζ = 0: 0 (×3), 466 (×2), 701; ζ = 1/8*: 149, 165, 227, 479, 484, 688; ζ = 1/4: 288, 296, 418, 516, 538, 654; ζ = 3/8*: 382, 394, 552, 558, 598, 613; ζ = 1/2: 416, 435, 577, 590, 603, 621.", "Along (ζ, ζ, 0), ζ = 0: as above; ζ = 1/6*: 311, 328, 434, 556, 557, 640; ζ = 1/4: 423, 429, 497, 579, 594, 636; ζ = 1/3*: 504 (×2), 522 (×2), 545, 646; ζ = 1/2: 416, 435, 577, 590, 603, 621.", "Along (0, 0, ζ), ζ = 0: as above; ζ = 1/8*: 103 (×2), 149, 458 (×2), 689; ζ = 1/4: 199 (×2), 288, 434 (×2), 654; ζ = 3/8*: 282 (×2), 398 (×2), 409, 594; ζ = 1/2: 349 (×4), 512 (×2)."]}, "run_times": {"this_calculation": ["The learned potential PET-OMAD, relaxation, and finite-displacement phonons in a supercell (128 atoms, 12 displacements): 10 s on 4 vCPUs (Intel Xeon).", "phonopy, phonon spectrum and thermal properties from given force constants (2 atoms): 1 s on 4 vCPUs (Intel Xeon).", "phonopy, phonon dispersion from given force constants (2 atoms): 1 s on 4 vCPUs (Intel Xeon).", "Together these used 48 vCPU-seconds."]}}